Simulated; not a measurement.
{"formula": "TaSi2", "space_group": "P6_422", "property": "optical response and colour of a metal", "method": {"name": "r²SCAN", "program": "dft", "known_error": "In our tests on 21 metals, its reflectance near 633 nm missed the measured one by 4 percentage points in the median, but by 19 to 28 in copper, TiN and AuAl₂, and in an earlier test by 38 in VN."}, "notes": ["The spectrum is that of independent particles, without local fields or spin–orbit coupling. The free electrons' damping isn't calculated, but taken as 0.1 eV. The transitions between bands are smeared by 0.1 eV, and their lifetimes, which would smooth peaks and dips, are left out.", "A reflectance is a flat surface's at normal incidence, and the colour is that of its mirror reflection in daylight. They and ε are means over polarisations. The film is free-standing and has that mean ε, and the sunlight is AM1.5G. The sphere is far smaller than the wavelength, and a value for a range is a mean over photon energy.", "The lowest plasmon is taken as the first energy at which ε₁ rises through zero with an ε₂ under 2, or under 5 if that zero is sharp. The strongest peak of energy loss can lie far higher. Over 8 eV ε₁ often grazes zero, so the plasmon can be many eV wide, and another zero could have counted. Its energy hasn't been tested against measurement."], "structure": {"cell": {"a": 4.78, "c": 6.555}, "sites": [["Ta", "3c", 0.5, 0, 0], ["Si", "6i", 0.1583, 0.3166, 0]], "relaxed_in": "r²SCAN", "starting_structure": "a measured one from the Crystallography Open Database"}, "values": {"unscreened_plasma_energy_of_free_electrons_eV": 3.65, "least_unscreened_plasma_energy_over_polarisations_eV": 3.34, "polarisation_of_plasmon_and_onset": "along c", "lowest_plasmon_eV": 21.19, "interband_onset_eV": null, "reflectance_percent": {"450 nm": 54, "550 nm": 51, "633 nm": 46, "650 nm": 46}, "permittivity_at_633_nm": {"ε1": 20, "ε2": 15}, "interband_ε2": {"0.5 eV": 43, "0.75 eV": 12, "1 eV": 8.5, "1.25 eV": 13, "1.5 eV": 19, "2 eV": 15, "3 eV": 23, "5 eV": 19}, "colour_CIELAB": {"L*": 76, "a*": -2, "b*": -3, "C*": 4}, "sunlight_absorbed_by_an_opaque_piece_percent": 50, "daylight_through_a_10_nm_film_percent": 19, "width_of_hyperbolic_range_eV": 0.0, "absorption_of_a_small_sphere_in_water_um2_per_um3": {"400 to 700 nm": 6.5, "700 to 1350 nm": 3.4}, "mean_interband_ε2_from_800_to_2500_nm": 15}, "measured": ["Measured: plasma energy 3.45 eV (optical)."], "ground_state": {"method": "r²SCAN", "program": "dft", "energy_above_hull_meV_per_atom": 0, "magnetic_order": "none"}, "notes_on_the_results": {"notes": ["The free electrons' plasma energy is 3.65 eV (3.3 across c and 4.2 along c). The plasmon is given for light polarised along c, where the crystal conducts best. That polarisation's ε₁ first rises through zero at 0.85 eV, but with an ε₂ of 12 that is too damped to count as a plasmon. The lowest zero that is sharp, or has little loss, is the plasmon at 21.19 eV.", "Up to 8 eV, the mean ε₂ of the transitions between bands has local peaks of 47 at 0.4 eV, 19 at 1.6 eV and 27 at 2.7 eV. For light polarised along c, the ε₂ of the transitions between bands is already over 1 at 0.3 eV, the lowest energy that is looked at, so no onset is given. A clear window, in which it stays under 1 just above the plasmon, is looked for only where the plasmon lies under 5 eV.", "At 633 nm, depending on the polarisation, it reflects 47% across c and 44% along c, a contrast of 3 points.", "Between 0.5 and 5 eV, a small sphere of it in water absorbs with its most prominent peak at 0.83 eV, where its cross-section for each volume is 6.8 μm² per μm³ and ε is −1.8 + 13i for the polarisation that absorbs most. By 5 eV that cross-section has risen further, to 26. The sphere's plasmon needs ε₁ near −3.5 and a small ε₂.", "From 4.68 eV to 4.83 eV, ε₁ is negative for one polarisation and positive for another. But to count as hyperbolic it has to be larger in size than ε₂ in both, and no such range is 0.05 eV wide. Within that stretch it comes nearest at 4.76 eV, where ε is 0.86 + 18i across c and −0.74 + 23i along c."]}, "run_times": {"this_property": ["r²SCAN single point with independent-particle optics (9 atoms, 567 k-points, 56 empty bands): 25 min on 4 vCPUs (Intel Xeon)."]}}